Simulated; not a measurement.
{"formula": "CsMgAcF6", "space_group": "Imma", "property": "band gap", "method": {"name": "HSE06, without phonons or spin–orbit coupling, but for the values that name the coupling", "program": "dft"}, "notes": ["HSE06's band edges were sought on its k-mesh, at points where the ground state's bands lie at or near their edges, and where its own levels pointed to a narrower gap. So a place that symmetry doesn't fix is usually taken from those bands, and is only rough.", "The change that spin–orbit coupling makes to the gap is from HSE06 made self-consistent with it.", "Coordinates of k are in the reciprocal axes of the conventional cell."], "structure": {"cell": {"a": 7.559, "b": 8.336, "c": 10.303}, "sites": [["Cs", "4e", 0, 0.25, 0.5835], ["Mg", "4c", 0.25, 0.25, 0.25], ["Ac", "4a", 0, 0, 0], ["F", "4e", 0, 0.25, 0.1813], ["F", "4e", 0, 0.25, 0.8771], ["F", "16j", 0.2267, 0.079, 0.3825]], "relaxed_in": "r²SCAN", "starting_structure": "a calculated one from the Alexandria database"}, "values": {"band_gap_eV": 8.29, "gap_type": "indirect, but nearly direct", "valence_top_at": "near k = (0, 0.5, 0)", "conduction_bottom_at": "Γ", "least_direct_gap_eV": 8.3, "least_direct_gap_at": "Γ", "band_gap_with_spin_orbit_eV": 8.22, "gap_type_with_spin_orbit": "direct, or nearly so", "least_direct_gap_with_spin_orbit_eV": 8.22}, "ground_state": {"method": "r²SCAN", "program": "dft", "energy_above_hull_meV_per_atom": 77, "band_gap_eV": 7.02, "band_gap_with_spin_orbit_eV": 7.0, "magnetic_order": "none"}, "notes_on_the_results": {"on_the_method": {"known_error": "In our tests on 19 halides to which it gave over 6 eV, HSE06 was 2 eV narrower than the measured gap on average."}}, "run_times": {"this_property": ["HSE06 single point with band energies, 2 runs (18 atoms, 16 k-points): 29 s (bands at 1 k-point) and 32 s (bands at 4 k-points) on 16 vCPUs (Intel Xeon).", "HSE06+SOC single point with band energies (18 atoms, 16 k-points, bands at 1 k-point): 6.0 min on 32 vCPUs (Intel Xeon).", "Together these used 3.5 vCPU-hours."]}}